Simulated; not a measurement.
{"formula": "V3CrIr6", "space_group": "P2_1/m", "property": "magnetic ground state among collinear orders", "method": {"name": "r²SCAN", "program": "dft", "known_error": "On metals of V to Ni other than oxides and halides in our tests, it told rightly whether a magnet has a net moment or is an antiferromagnet in 82 of 96, made strong magnets' net moments 14% too large on average, and gave moments to 13 of 22 that have no magnetic order. Its competing phases and elements may have used any of our builds. Put on one zero, their energies agreed within 0.13 meV per atom in nine of ten, but about one magnetic run in fifty ended in another state."}, "notes": ["The moments are spins alone, and a site's is that within a sphere whose radius is about 0.4 of its atom's shortest bond.", "A label such as V1 counts that element's sites, in the structure's order.", "The values with spin–orbit coupling rest on a further run, with no atom moved and the spins started along c. All the others leave it out.", "r²SCAN puts the magnetic metals Cr, Fe and Co too low in energy beside many of their compounds, so one that has been made can seem unstable, most of all where that element is among its competing phases.", "Plain r²SCAN's moments in the antiferromagnetic metals that we tested were about right where the measured ones are large, but 1 to 2 μB too high where those are about 2 μB or less. Plain r²SCAN also gives moments, small or large, to many metals that have no magnetic order."], "caution": "Some of these results are doubtful; see the notes after them.", "structure": {"cell": {"a": 7.186, "b": 4.315, "c": 9.404, "beta": 109.88}, "sites": [["V", "2e", 0.0943, 0.25, 0.2288], ["V", "2e", 0.2998, 0.25, 0.0317], ["V", "2e", 0.6907, 0.25, 0.6346], ["Cr", "2e", 0.9013, 0.25, 0.4322], ["Ir", "2e", 0.0893, 0.25, 0.7266], ["Ir", "2e", 0.2898, 0.25, 0.5266], ["Ir", "2e", 0.4982, 0.25, 0.331], ["Ir", "2e", 0.4967, 0.25, 0.831], ["Ir", "2e", 0.6997, 0.25, 0.1319], ["Ir", "2e", 0.8905, 0.25, 0.9292]], "relaxed_in": "r²SCAN", "starting_structure": "a calculated one from the Alexandria database"}, "values": {"magnetic_order": "antiferromagnetic", "kind_of_order_is_decided_in_this_method": true, "net_moment_μB_per_formula_unit": 0.0, "site_moments_μB": {"V1": [1.15, -1.15], "V2": [0.09, -0.09], "V3": [0.34, -0.34], "Cr": [2.36, -2.36]}, "with_spin_orbit": {"sizes_of_spin_moments_μB": {"V": {"from": 0.09, "to": 1.13}, "Cr": 2.34}}, "without_it_on_the_same_k_points": {"sizes_of_spin_moments_μB": {"V": {"from": 0.09, "to": 1.15}, "Cr": 2.36}}, "list_of_orders": [{"order": "the ground state's order (spins opposed in half of the Cr–Cr pairs at 2.69 Å, none of the Cr–V1 pairs at 5.46 Å and none at 7.13 Å)", "energy_meV_per_magnetic_atom": -65}, {"order": "spins opposed in half of the Cr–Cr pairs at 2.69 Å, all of the Cr–V1 pairs at 5.46 Å and none at 7.13 Å", "energy_meV_per_magnetic_atom": -60}, {"order": "spins opposed in half of the Cr–Cr pairs at 2.69 Å, none of the Cr–V1 pairs at 5.46 Å and all at 7.13 Å", "energy_meV_per_magnetic_atom": -60}, {"order": "spins opposed in all of the Cr–Cr pairs at 2.69 Å, all of the Cr–V1 pairs at 5.46 Å and none at 7.13 Å (0.7 μB on V)", "energy_meV_per_magnetic_atom": -56}, {"order": "parallel spins (0.8 μB on V)", "energy_meV_per_magnetic_atom": 0}]}, "ground_state": {"method": "r²SCAN", "program": "dft", "energy_above_hull_meV_per_atom": 36}, "notes_on_the_results": {"notes": ["By their coarse meshes of k-points, the list's energies can be several meV off.", "Spins are opposed in half of the Cr–Cr pairs at 2.66 Å and in all of the Cr–V1 pairs at 2.72 Å.", "This is the lowest state found from 28 collinear starts. The list's distances and energies, per magnetic atom, are from rougher runs with fewer k-points, on the structure relaxed from parallel spins. With the two compared states relaxed and with the full k-points, this state lies 76 meV per magnetic atom below parallel spins. The list leaves out further states, from −57 up. The atoms that count as magnetic here are 1/3 of the V and all of the Cr.", "By our own fit to the orders' energies, the Cr–Cr pairs at 2.69 Å favour opposed spins, yet this order has half of them parallel. So a non-collinear order, which this search leaves out, may be lower.", "In its magnetic order, a distortion shifts atoms by up to 0.02 Å, which is averaged out in the structure that is given."]}}